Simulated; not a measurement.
{"property": "capture of carriers at a defect's level", "host": "wurtzite AlN", "formula": "AlN", "space_group": "P6_3mc", "defect": "S on a site of N next to Zn on a site of Al", "symbol": "S_N–Zn_Al", "level": "(+1/0)", "series": ["Capture at the levels of S_N–Zn_Al in wurtzite AlN", "Capture at the (+1/0) level of S_N in wurtzite AlN, alone and with a neighbouring defect", "Capture at the (+1/0) level of Zn_Al in wurtzite AlN, alone and with a neighbouring defect"], "method": "Every value is calculated by DFT, and not measured, in our plane-wave PAW DFT code. Each is under its method's name: the screened hybrid HSE06; DD-r²SCAN, which is r²SCAN with a share of 1/ε∞ = 0.236 of unscreened exact exchange; the middle-range hybrid HISS; or plain r²SCAN, whose gap is too narrow. The cell has 160 sites, on r²SCAN's lattice, with one mean-value k-point and smooth cutoffs centred on 480 eV (HSE06 and HISS) and 510 eV (DD-r²SCAN and r²SCAN). Each charge's start came from a search of many sites, shapes and spins in r²SCAN and HSE06, on an earlier build. HSE06 relaxed those starts. To find two states that a downhill path joins, one charge's structure is then given the other charge and relaxed. Each method relaxed both states at those spins, and followed each along the line through the minima, with closed shells kept unpolarised. Lower electronic states were searched for at both minima's structures, and not at the other points. The points take a looser SCF tolerance than the default, which moved a test's energy by under 0.2 meV. Where the carrier leaves its orbital on the defect, the difference of the two curves is extended as a straight line. Levels have Kumagai and Oba's correction (Phys. Rev. B 89, 195205), and count from that method's own band edges. The ions beyond the cell are added, as a second vibration that a point charge displaces, to the relaxation energies, Huang–Rhys factors, light, barriers and cross-sections. Cross-sections follow Alkauskas, Yan and Van de Walle (Phys. Rev. B 90, 075202), on each method's anharmonic curves. All take HSE06's electron–phonon coupling with the bands within 26 meV of the edge, uncorrected for the cell's charge, and a point charge's Sommerfeld factor at HSE06's harmonic mean mass. That analysis is by our own code. There is no spin–orbit coupling, dispersion term, vibrational entropy or narrowing of the gap by vibrations.", "lab_check": {"result": "This kind missed most of the marks that were set before it was compared with measurements. Only its levels passed. The figures are HSE06's, mostly for Si, Ge and GaN, and no gate oxide or silicon nitride was checked.", "levels": "Passed in HSE06 and DD-r²SCAN, and missed in the other two. 55 of 57 were found, and missed by 0.13 eV on average (10% of the gap), and by up to 0.67. DD-r²SCAN's missed by 0.13, HISS's by 0.18 and r²SCAN's by 0.28. Differences within a host missed by 0.14 eV, which is 90% of their mean size, though those over 0.2 eV had the right sign in 93% of pairs. The only three in oxides (Ga₂O₃ and ZnO) were all about 0.4 eV too shallow (34 to 71% of their depth). HSE06's gaps of GaN and AlN are 8% too narrow, and the other hybrids' 5 to 16% too wide. Oxides' gaps may be further off.", "relaxation_energies": "Missed. 20 were too large by 0.17 eV on average (53% of the measured mean), as an offset and not a factor, and the other hybrids' were larger still. In GaN about 0.07 eV of that comes from how the measured ones are defined. Changes within a host were good to 28%, and those over 0.1 eV had the right sign in 96% of pairs. Ten phonon energies were 37% too low, largely as they leave out the ions beyond the cell.", "light": "Missed. All 16 energies were too low, by 0.45 eV on average (17%; DD-r²SCAN's missed by 12% and HISS's by 11%) and by up to 1.3 in ZnO, though changes over 0.2 eV within a host all had the right sign. Ten widths in GaN were within 11% on average, but their order was unreliable.", "cross_sections": "Missed badly. 30 of 44 got a value. The 16 that release under three times their relaxation energy were off by a median factor of 10, and by up to 10⁵. The other 14 were off by a median factor of about 6,000, and by up to 10¹⁰ or more, nearly all too low, as were all 7 at attractive centres.", "barriers": "Missed. The cross-sections' own had a value for only 11, which missed by 0.02 eV on average, or as much as their size. Of the 16 classical barriers on the curves, 8 were under 0.1 eV, and the rest were 0.12 to 2.3 eV. So a high barrier or a small cross-section here doesn't show that the real capture is slow."}, "known_error": "A random sample, of 69 levels of 25 defects, was repeated in HSE06 in a cell about twice as large, at one k-point. In gaps over 2 eV the levels moved by 0.3% of the gap on average, the relaxation energies by 1.5% of their mean and the barriers by 5% of theirs. In narrower gaps those were 1.3%, 7% and 27%, the last mostly in a few cases. Cross-sections typically moved under twofold, but at worst by over 10⁵ (in Ge). By the later, fuller set of those repeats, about one in nine distances between the minima, and one in seven Huang–Rhys factors, moved by 10% or more. Searching 26 crossings in all coordinates changed their barriers by about 20% of their mean, and lowered 5 by over 0.1 eV. In a small cell, VASP's HSE06 repeated 172 sums of the two relaxation energies to 0.3% of their mean in the wider gaps, and to 0.5% in the narrower. In one more it ended in another electronic state, and was 55% higher. A barrier that rests on an extended curve is rough. Searching 61 defects again, with three times the random moves, found a lower state at 7 of their 183 stable charges (4%).", "definitions": "Q is the mass-weighted distance along the straight line from the higher charge's minimum (x = 0) to the lower's (x = 1). A charge's relaxation energy is its energy at the other's structure above its own minimum. Its phonon energy is from the cell's curvature along Q about that minimum, and its Huang–Rhys factor counts the phonons in its relaxation. A barrier on the curves is the least classical energy at which the two states meet, with the carrier at its band's edge. Tunnelling or a crossing off the line can make a real activation energy far lower, and a repulsive centre's field adds to it. Marcus's is (released − λ)²/4λ, for the mean relaxation energy λ, where the two are within twofold. A capture is inverted if it releases more than the final charge's relaxation energy. Light's energies are vertical ones, between the level and that band's edge. They're given where they lie in the gap and both charges keep the carrier on the defect, and don't show that it glows. A width is at half height, for a Gaussian. It takes one vibration along the line for all those in the cell, and so is narrower than they would give wherever soft and stiff ones both take part. A cross-section is for direct capture by many phonons alone, into one final structure, and is the coefficient over √(3kT/m), with the density-of-states mass. It leaves out capture through excited or hydrogen-like states, other vibrations, Auger capture and light, so a real one can be far larger. The carrier is taken to be in its band, though many oxides trap holes by themselves. A host's atom between the sites, with an empty site beside it, has sometimes just swung aside by about 1 Å, with its bonds whole. A small v is a vacancy.", "band_gap_eV": {"HSE06": 5.59, "DD-r²SCAN": 6.65, "HISS": 6.62, "r²SCAN": 4.91}, "level_above_valence_band_eV": {"HSE06": 0.33, "DD-r²SCAN": 0.81, "HISS": 0.7, "r²SCAN": 0.01}, "distance_between_the_minima_u½Å": {"HSE06": 1.57, "DD-r²SCAN": 1.81, "HISS": 2.03, "r²SCAN": 0.99}, "longest_move_of_an_atom_Å": {"HSE06": 0.15, "DD-r²SCAN": 0.19, "HISS": 0.21, "r²SCAN": 0.09}, "part_of_each_relaxation_energy_from_ions_beyond_the_cell_eV": 0.2, "states": [{"charge": 1, "net_spin_μB": 1, "structure_in_HSE06": "One S lies on a 4-fold site of N, with 3 Al at 2.19 to 2.27 Å and 1 Zn at 2.23 Å. One Zn lies 0.37 Å from a 4-fold site of Al, with 3 N at 1.91 to 2.15 Å and 1 S at 2.23 Å. Those two atoms are 2.23 Å apart.", "relaxation_is_a_rough_one_from_an_extended_curve_in": "r²SCAN", "relaxation_energy_eV": {"HSE06": 0.53, "DD-r²SCAN": 0.65, "HISS": 0.75, "r²SCAN": 0.35}, "phonon_energy_meV": {"HSE06": 35, "DD-r²SCAN": 34, "HISS": 33, "r²SCAN": 37}, "Huang_Rhys_factor": {"HSE06": 11.0, "DD-r²SCAN": 15.0, "HISS": 19.0, "r²SCAN": 5.9}}, {"charge": 0, "net_spin_μB": 0, "structure_in_HSE06": "One S lies on a 4-fold site of N, with 3 Al at 2.19 to 2.23 Å and 1 Zn at 2.25 Å. One Zn lies 0.36 Å from a 4-fold site of Al, with 3 N at 1.97 to 1.98 Å and 1 S at 2.25 Å. Those two atoms are 2.25 Å apart.", "relaxation_energy_eV": {"HSE06": 0.71, "DD-r²SCAN": 0.86, "HISS": 0.97, "r²SCAN": 0.45}, "phonon_energy_meV": {"HSE06": 44, "DD-r²SCAN": 43, "HISS": 43, "r²SCAN": 47}, "Huang_Rhys_factor": {"HSE06": 14.0, "DD-r²SCAN": 17.0, "HISS": 20.0, "r²SCAN": 7.1}}], "electron_capture": {"reaction": "S_N–Zn_Al(+1) + e⁻ → S_N–Zn_Al(0)", "centre": "attractive", "energy_released_eV": {"HSE06": 5.26, "DD-r²SCAN": 5.83, "HISS": 5.92, "r²SCAN": 4.89}, "barrier_on_the_curves_eV": {"HSE06": "over 2.5", "DD-r²SCAN": "over 2.5", "HISS": "over 2.5", "r²SCAN": "over 2.5"}, "Marcus's_barrier_eV": {"HSE06": "over 2.5", "DD-r²SCAN": "over 2.5", "HISS": "over 2.5", "r²SCAN": "over 2.5"}, "emitted_light_eV": {"HSE06": 4.55, "DD-r²SCAN": 4.98, "HISS": 4.95, "r²SCAN": 4.44}, "its_width_at_0_K_eV": {"HSE06": 0.51, "DD-r²SCAN": 0.53, "HISS": 0.55, "r²SCAN": 0.45}, "absorbed_light_that_frees_the_carrier_eV": {"DD-r²SCAN": 6.49}, "doubts_on_the_cross_section": "In HSE06 the capture releases over three times its relaxation energy, where one vibration gives far too little, and other routes usually take over. An attractive centre often captures much faster through its hydrogen-like states.", "direct_multiphonon_cross_section_at_300_K_cm²": {"HSE06": "under 1e-24", "DD-r²SCAN": "under 1e-24", "HISS": "under 1e-24", "r²SCAN": "under 1e-24"}, "in_HSE06": {"coupling_eV_per_u½Å": 0.011, "coupling_taken_at": "S_N–Zn_Al(0)", "Sommerfeld_factor_at_300_K": 11.0}}, "hole_capture": {"reaction": "S_N–Zn_Al(0) + h⁺ → S_N–Zn_Al(+1)", "centre": "neutral", "energy_released_eV": {"HSE06": 0.33, "DD-r²SCAN": 0.81, "HISS": 0.7, "r²SCAN": 0.01}, "barrier_rests_on_an_extended_curve_in": "DD-r²SCAN", "barrier_on_the_curves_eV": {"HSE06": 0.03, "DD-r²SCAN": 0.01, "HISS": 0.0, "r²SCAN": 0.09}, "Marcus's_barrier_eV": {"HSE06": 0.03, "DD-r²SCAN": 0.0, "HISS": 0.01, "r²SCAN": 0.09}, "emitted_light_eV": {"DD-r²SCAN": 0.16}, "absorbed_light_that_frees_the_carrier_eV": {"HSE06": 1.04, "DD-r²SCAN": 1.67, "HISS": 1.67, "r²SCAN": 0.47}, "doubts_on_the_cross_section": "A value over 2.7e-14 cm² passes what s-wave scattering allows at 300 K, so it only shows that the capture is very fast.", "direct_multiphonon_cross_section_at_300_K_cm²": {"HSE06": 6.4e-14, "DD-r²SCAN": 1.1e-13, "HISS": 1.7e-13, "r²SCAN": 2e-15}, "its_range_among_the_hybrids_in_decades": 0.4, "in_HSE06": {"coupling_eV_per_u½Å": 0.12, "coupling_taken_at": "S_N–Zn_Al(+1)", "Sommerfeld_factor_at_300_K": 1.0, "coefficient_at_300_K_cm³_per_s": 5.9e-07, "cross_section_cm²": {"150 K": 9.6e-14, "450 K": 4.9e-14}, "its_activation_energy_near_300_K_eV": -0.02}}, "agreement_between_methods": {"the_level_lies": {"in the gap's lower half": "HSE06, DD-r²SCAN, HISS and r²SCAN"}, "the_lower_barrier_on_the_curves_is": {"the hole's": "HSE06, DD-r²SCAN, HISS and r²SCAN"}, "the_electron's_capture_is": {"inverted": "HSE06, DD-r²SCAN, HISS and r²SCAN"}, "the_hole's_capture_is": {"not inverted": "HSE06, HISS and r²SCAN", "inverted": "DD-r²SCAN"}, "range_of_λ_among_the_hybrids_as_percent_of_its_mean": 32}, "atoms_in_HSE06": {"orbital_that_takes_the_carrier": "By Löwdin's projections at x = 0.5 and one k-point, which can make like atoms differ, it has 47% on N3 (mostly p), 6% on N2 (mostly p), 6% on N1 (mostly p), 6% on Zn1 (mostly d), 6% on N4 (mostly p) and 5% on N5 (mostly p), and 7% on the half of the atoms that is furthest from the defect.", "bonds_and_near_distances_that_change_most_Å_from_+1_to_0": ["N3–Zn1 2.147 → 1.981", "Al5–N3 1.912 → 1.851", "Al4–N3 1.910 → 1.850", "N1–Zn1 1.910 → 1.967", "N2–Zn1 1.911 → 1.967", "N3–Al6 1.908 → 1.854"], "columns": "atom | place at x = 0, in Å from the defect's middle | move to x = 1, in Å | moments at x = 0 and 1, in μB | Bader charges likewise", "nearest_atoms": ["S1 | -0.93 -0.54 -0.29 | 0.00 0.00 -0.06 | 0.04 0.00 | -1.54 -1.59", "Zn1 | 0.93 0.54 0.29 | -0.03 -0.02 0.15 | 0.07 0.00 | 1.06 1.05", "N1 | 2.32 -0.62 -0.32 | -0.01 0.01 -0.02 | 0.04 0.00 | -2.24 -2.30", "N2 | 0.62 2.33 -0.32 | 0.00 -0.02 -0.02 | 0.04 0.00 | -2.24 -2.30", "N3 | 0.61 0.35 2.40 | 0.01 0.01 -0.01 | 0.52 0.00 | -1.86 -2.31", "Al1 | -2.73 0.50 0.40 | 0.02 -0.01 -0.01 | 0.00 0.00 | 2.46 2.46", "Al2 | -0.94 -2.63 0.40 | 0.00 0.03 -0.01 | 0.00 0.00 | 2.46 2.46", "Al3 | -0.93 -0.54 -2.55 | 0.00 0.00 -0.02 | 0.01 0.00 | 2.47 2.47", "Al4 | 2.23 -0.59 2.80 | -0.05 0.04 0.02 | 0.02 0.00 | 2.48 2.48", "Al5 | 0.60 2.22 2.80 | 0.01 -0.06 0.02 | 0.02 0.00 | 2.48 2.48", "Al6 | -1.00 -0.58 2.80 | 0.06 0.04 0.00 | 0.01 0.00 | 2.49 2.48", "N4 | 2.16 -0.54 4.69 | 0.02 -0.01 0.03 | 0.05 0.00 | -2.45 -2.49", "N5 | 0.60 2.15 4.69 | 0.00 0.02 0.03 | 0.05 0.00 | -2.45 -2.48"]}, "curves_in_HSE06": {"columns": "x | Q in u½Å | the cell's energy in eV above its own minimum, of S_N–Zn_Al(+1) | of S_N–Zn_Al(0). Brackets mark a point that the curve leaves out, as one charge's electrons are changing their state there or before it, and a dash one that wasn't obtained.", "points": ["-2.76 | -4.33 | 2.593 | 5.971", "-2.01 | -3.15 | 1.393 | 4.011", "-1.31 | -2.05 | 0.596 | 2.473", "-0.63 | -0.99 | 0.141 | 1.305", "0.00 | 0.00 | 0.000 | 0.515", "0.25 | 0.39 | 0.022 | 0.296", "0.50 | 0.78 | 0.087 | 0.134", "0.75 | 1.17 | 0.191 | 0.034", "1.00 | 1.57 | 0.328 | 0.000", "1.51 | 2.36 | (0.615) | 0.152", "2.00 | 3.13 | – | 0.620", "2.47 | 3.87 | – | 1.423", "2.94 | 4.61 | – | 2.629"]}, "host_crystal": {"primitive_cell_Å": ["3.1071 0.0000 0.0000", "-1.5536 2.6908 0.0000", "0.0000 0.0000 4.9789"], "supercell_matrix": [[-4, 0, 0], [1, -2, 2], [2, 5, 0]], "nearest_image_Å": 12.4, "means_over_directions_in_r²SCAN": {"optical_permittivity": 4.24, "static_permittivity": 8.23, "mean_longitudinal_optical_phonon_meV": 113}, "masses_of_one_band_and_valley_in_HSE06": {"electron": {"density_of_states": 0.3, "harmonic_mean": 0.3}, "hole": {"density_of_states": 1.6, "harmonic_mean": 0.64}}}, "run_times": ["HSE06 relaxation and search for lower electronic states in our DFT code, 3 runs (160 atoms): 18 to 19 s each on one H100.", "HSE06 in our DFT code: both charges' relaxations, the points of both curves, and the searches for lower electronic states (160 atoms): 137 s on one H100.", "HSE06 relaxation of the perfect supercell, and band edges in the primitive cell, in our DFT code (160 atoms): 16 s on one H200.", "HSE06 electron–phonon couplings with the band edges in our DFT code (160 atoms): 87 s on one H100.", "DD-r²SCAN in our DFT code: both charges' relaxations, the points of both curves, and the searches for lower electronic states (160 atoms): 136 s on one H100.", "DD-r²SCAN relaxation of the perfect supercell, and band edges in the primitive cell, in our DFT code (160 atoms): 17 s on one H200.", "HISS in our DFT code: both charges' relaxations, the points of both curves, and the searches for lower electronic states (160 atoms): 180 s on one H100.", "HISS relaxation of the perfect supercell, and band edges in the primitive cell, in our DFT code (160 atoms): 34 s on one H200.", "r²SCAN in our DFT code: both charges' relaxations, the points of both curves, and the searches for lower electronic states (160 atoms): 455 s on 32 vCPUs (Intel Xeon 6975P-C).", "r²SCAN relaxation of the perfect supercell, and band edges in the primitive cell, in our DFT code (160 atoms): 12 s on one H200."]}